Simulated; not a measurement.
{"formula": "Ca2LaNbO6", "space_group": "Pc", "property": "point defect", "of": {"defect": "La on Nb's site"}, "method": {"name": "HSE06 supercell at one k-point, with the atoms held where r²SCAN left them after a search in PBEsol, and corrected for its size", "program": "VASP 6.6.1, with our DFT code for the band gap and the permittivities, and pydefect 0.10.1 for the correction", "known_error": "This sort of defect wasn't checked systematically, but donors' levels deeper than 0.1 eV were 0.3 eV from measured ones on average, and anion vacancies' 0.5 eV; it binds localised holes less deeply than our study in r²SCAN, by up to 2 eV in the widest gaps."}, "notes": ["Charges from +4 to −2 were calculated, in a supercell of 80 atoms whose images lie 11.3 Å apart. There, at one mean-value k-point, away from Γ, VASP relaxed 27 defect structures with PBEsol, and then, with r²SCAN, the best at each charge that the defect held. A relaxation stops, often at its first step in the second functional, once it is predicted to gain under 4 meV more in the first or 8 meV in the second, and that gain is counted. One that runs out of steps may have up to 50 meV left. The size correction (after Kumagai and Oba) uses a static permittivity of 25 to 46 by axis.", "This La has no valence electron left to give once the defect's charge is −2, so at +2 the further holes are on the host's atoms. Only the nearest neighbours are listed, so longer bonds may be left out.", "The remaining notes are on the crystal's structure and ground state.", "In a wide-gap oxide of Ti, V, Nb, Ta, Mo or W, the gap in r²SCAN is typically 0 to 15% below the measured edge of absorption, by our tests."], "caution": "Some of these results are doubtful; see the notes after them.", "structure": {"cell": {"a": 5.658, "b": 5.903, "c": 9.924, "beta": 124.66}, "sites": [["Ca", "2a", 0, 0.1942, 0], ["Ca", "2a", 0.2284, 0.2478, 0.7461], ["La", "2a", 0.461, 0.3036, 0.4913], ["Nb", "2a", 0.7265, 0.2474, 0.2437], ["O", "2a", 0.0674, 0.0676, 0.2998], ["O", "2a", 0.3893, 0.4273, 0.1934], ["O", "2a", 0.4823, 0.0314, 0.6762], ["O", "2a", 0.617, 0.2978, 0.0165], ["O", "2a", 0.8454, 0.1949, 0.4751], ["O", "2a", 0.9694, 0.4706, 0.8139]], "relaxed_in": "r²SCAN", "starting_structure": "a guess, made by putting other elements into another crystal's structure, and relaxing or resizing it with learned potentials"}, "values": {"host_band_gap_eV": 5.1, "stable_charges": [3, 2, -2], "further_charges_may_be_stable": true, "transition_levels": [{"charges": "+3/+2", "above_valence_band_eV": 0.24, "below_conduction_band_eV": 4.86}, {"charges": "+2/-2", "above_valence_band_eV": 1.47, "below_conduction_band_eV": 3.63}]}, "ground_state": {"method": "r²SCAN", "program": "our DFT code", "energy_above_hull_meV_per_atom": 0, "magnetic_order": "none"}, "notes_on_the_results": {"notes": ["VASP then ran HSE06 on eight of the defect's structures and on the perfect cell, with the atoms held. Those are the states that were stable in r²SCAN or might become so, with any other spin that lay lowest in PBEsol but that neither of the two could hold, and the hybrid hasn't tested any other charge. The valence-band top is the perfect cell's highest level, moved by r²SCAN's step from its k-point to the true top, and the gap of 5.1 eV is HSE06's by our DFT code.", "As the Fermi level rises through the gap, the defect's charge goes from +3 to +2, then −2. (+3/+2) lies 0.24 eV above the valence-band top and 4.86 eV below the conduction-band bottom. (+2/−2) lies 1.47 eV above the valence-band top and 3.63 eV below the conduction-band bottom. It takes more than one electron at once (negative U), and there the charge +1 lies 1.13 eV higher, 0 lies 0.63 eV higher and −1 lies 0.04 eV higher.", "Counting from the valence-band top, the study from r²SCAN's energies, in the same gap, has (+3/+2) at 0.60 eV; (+2/−1) unsettled at 1.28 eV; (−1/−2) at 1.72 eV. That study's energy at a charge of −1 isn't plain r²SCAN's, whose self-interaction tends to spread a carrier. The trapped hole's energy is taken from its orbital, as calculated in the same structure without that carrier.", "At a charge of −2, it has 6 O at 2.30 to 2.37 Å, where Nb had 6 O at 1.98 to 2.02 Å. At a charge of +2, it has 6 O at 2.22 to 2.44 Å, where Nb had 6 O at 1.98 to 2.02 Å, and lies 0.6 Å off the site, and one O atom has moved 1.5 Å off its site, and two O have formed a bond of 1.50 Å. At a charge of +3, with one unpaired electron and 80% of the atoms' spin on two O, it has 6 O at 2.19 to 2.41 Å, where Nb had 6 O at 1.98 to 2.02 Å, and lies 0.5 Å off the site, and one O atom has moved 1.4 Å off its site, and two O have formed a bond of 1.49 Å.", "At a charge of +2, HSE06 leaves a force of 1.1 eV/Å, net of any in the perfect cell, on an atom, so that state might gain up to some tenths of an eV by relaxing. With self-interaction taken out, the study in r²SCAN traps a hole 1.72 eV from the valence-band top, at a charge of −1. Methods can differ by half an eV or more on such a carrier, even on one structure.", "Where La has a partly filled d or f shell, its levels are less sure, since its structures and spins come from semilocal functionals, and a hybrid too can misplace such a shell. That near the valence-band top, and at so high a charge, (+3/+2) may not lie in the gap at all, given the error of the correction for the cell's size.", "In the study in r²SCAN, the last hole at a charge of +3 is bound hardly more deeply, if at all, than one that traps itself in the perfect crystal, which gains 0.72 eV with its self-interaction avoided. So it may belong or pass to the host, and that charge may not be stable. In such a compound of Nb, HSE06's gap may be too wide as well as too narrow, and the levels' depths err with it."]}, "run_times": {"this_property": ["Our DFT code, r²SCAN single point (20 atoms, 36 k-points): 14 s on 4 vCPUs (AMD EPYC).", "Our DFT code, HSE06 single point with band energies (20 atoms, 24 k-points, bands at 3 k-points): 99 s on 16 vCPUs (AMD EPYC).", "Our DFT code, r²SCAN single point with band energies (20 atoms, 80 k-points, bands at 4 k-points): 27 s on 4 vCPUs (AMD EPYC).", "Our DFT code, r²SCAN DFPT Γ-point phonons, permittivity and Born charges with their ground state (20 atoms, 36 k-points, further k-points of its own for the field's response): 48 s on 16 vCPUs (AMD EPYC).", "pydefect, finite-size charge corrections, 49 runs: 2 to 6 s each on 4 vCPUs, summing to 2.7 min.", "Its runs, timed or not, include those on the perfect crystal, and the semilocal search for the defect's structures."]}}